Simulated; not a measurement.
{"formula": "CoAs3", "space_group": "Im-3", "property": "the optical frequencies, with the atoms that move in each", "method": {"name": "lattice dynamics at Γ, starting from the crystal as relaxed in vdW-DF-cx", "program": "VASP 6.6.1", "run_in": "vdW-DF-cx", "as_run": ["VASP calculated the vibrations at Γ from displacements in vdW-DF-cx, for the relaxed crystal."], "in_general": "The harmonic frequencies at the zone centre of the primitive cell are calculated in the ground state's own method and magnetic order, for a metal or an insulator. They leave out the longitudinal shift, anharmonicity and the rest of the zone, so they can't show that a crystal is stable. Against 15 or more crystals' measurements, r²SCAN's and HSE06's highest frequency was typically 2 or 3% off, more if soft. Our DFT code gives the force constants, or VASP the forces on displaced atoms, from which our own scripts take them. The scripts impose the crystal's symmetry and the acoustic sum rule, and find the modes."}, "notes": ["VASP calculated the vibrations at Γ from displacements in vdW-DF-cx, for the relaxed crystal."], "structure": {"cell": {"a": 8.171}, "sites": [["Co", "8c", 0.25, 0.25, 0.25], ["As", "24g", 0, 0.1519, 0.3408]], "relaxed_in": "vdW-DF-cx", "starting_structure": "a measured one from the Crystallography Open Database"}, "values": {"lowest_optical_vibration_at_Γ_in_cm⁻¹": 117, "highest_vibration_at_Γ_without_the_longitudinal_shift_in_cm⁻¹": 322}, "notes_on_the_results": {"notes": ["Optical vibrations at Γ in cm⁻¹, each with the element that has the largest share of its kinetic energy: 117 (×3, 97% As), 122 (×3, 100% As), 158 (64% As), 163 (×3, 84% As), 167 (×3, 100% As), 182 (×2, 64% As), 192 (×2, 100% As), 204 (×3, 91% As), 213 (100% As), 218 (×3, 100% As), 239 (×3, 66% As), 255 (100% As), 256 (×3, 100% As), 263 (×2, 100% As), 290 (×3, 78% Co), 300 (64% Co), 305 (×3, 66% Co), 315 (×2, 64% Co), 322 (×3, 75% Co).", "Each element's frequency in cm⁻¹, if one of its atoms moved in every primitive cell, all in step, with the other atoms held, as a root mean square over sites and directions: Co 276 and As 205. The root mean square of all the frequencies at Γ, with the three acoustic ones as zero, is 225 cm⁻¹."]}, "run_times": {"this_calculation": ["VASP, vdW-DF-cx forces in one displaced cell for Γ phonons, 5 runs (16 atoms, 7×7×7 k-mesh): 16 to 32 min each on 16 vCPUs, summing to 2.1 h."]}}